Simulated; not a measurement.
{"material": "amorphous Si₂₃As₁₁Se₅₈Te₈", "nominal_atomic_percent": {"As": 11.0, "Se": 58.0, "Si": 23.0, "Te": 8.0}, "how_its_cells_were_made": "A learned potential (a NEP) cooled 6 melts of about 100 atoms (starting temperature 1200 K) at 0.7 K/ps, under 0.3 GPa, and another, PET-MAD, annealed them. VASP, in r²SCAN+rVV10 without spin, then relaxed each glass's atoms and volume at 0 K. The melts were cooled under a load, which was chosen to bring six trial glasses near their measured densities. So fast a quench leaves more disorder than a real glass has, and the composition may really crystallise or unmix.", "cell": "Number 3 of 6. One cell's values scatter about the glass's.", "atoms_in_the_cell": {"As": 10, "Se": 57, "Si": 23, "Te": 8}, "structure": {"method": "A learned potential's quench, last relaxed in r²SCAN+rVV10 by our DFT code.", "cubic_cell_side_angstrom": 14.627, "positions_angstrom": {"As": [[11.45, 12.81, 12.04], [13.75, 1.58, 4.8], [1.51, 0.7, 10.49], [1.65, 6.0, 14.39], [13.91, 10.06, 10.04], [8.23, 14.03, 7.72], [2.73, 5.35, 5.84], [9.24, 4.68, 11.01], [8.76, 6.5, 1.36], [3.74, 5.54, 3.58]], "Se": [[5.82, 12.82, 3.21], [12.62, 4.51, 3.33], [3.3, 11.44, 1.46], [4.14, 2.83, 14.61], [14.46, 14.33, 6.15], [5.01, 9.93, 7.63], [8.64, 1.91, 0.05], [8.06, 5.46, 9.08], [7.83, 11.15, 6.08], [11.38, 1.49, 5.34], [5.82, 3.29, 7.12], [5.6, 12.42, 13.56], [2.51, 11.43, 5.09], [2.86, 7.71, 0.96], [13.78, 8.83, 6.4], [14.24, 6.86, 5.19], [8.11, 11.06, 11.49], [4.95, 13.61, 6.75], [11.8, 1.88, 1.47], [14.51, 13.33, 2.01], [10.84, 5.13, 6.32], [2.21, 2.73, 11.61], [2.77, 0.7, 2.9], [2.39, 14.19, 13.83], [8.42, 0.08, 11.99], [0.42, 2.15, 0.37], [7.99, 0.17, 5.4], [13.95, 6.01, 9.27], [12.0, 0.42, 12.87], [5.61, 13.91, 10.18], [11.47, 11.54, 4.63], [6.24, 6.8, 6.03], [7.74, 10.0, 0.61], [10.55, 9.61, 7.43], [0.58, 10.43, 14.17], [5.24, 9.22, 3.77], [1.84, 4.4, 2.52], [2.02, 6.91, 12.01], [4.37, 5.71, 9.22], [10.44, 5.13, 0.3], [13.53, 4.87, 12.51], [5.07, 3.49, 3.52], [2.18, 12.16, 8.68], [10.54, 13.38, 7.76], [2.58, 7.71, 6.24], [13.94, 1.3, 9.64], [10.61, 6.66, 11.07], [8.43, 1.61, 8.64], [14.58, 3.18, 6.39], [11.09, 3.36, 10.04], [0.27, 9.75, 2.97], [6.06, 2.93, 11.09], [14.13, 6.9, 0.51], [11.06, 8.02, 3.86], [8.95, 3.58, 3.45], [2.55, 1.23, 8.38], [13.36, 8.6, 11.91]], "Si": [[4.76, 5.31, 7.0], [12.28, 5.17, 10.62], [6.73, 10.45, 13.22], [14.5, 6.64, 11.41], [10.56, 0.59, 0.03], [0.79, 8.67, 1.02], [7.1, 1.02, 10.4], [1.01, 11.38, 1.57], [6.65, 12.99, 5.32], [3.4, 2.77, 2.16], [6.94, 13.0, 11.81], [0.39, 1.34, 7.64], [3.71, 11.7, 7.02], [11.76, 9.44, 5.5], [9.94, 3.19, 1.41], [12.11, 6.21, 4.77], [1.37, 0.21, 1.16], [10.94, 3.58, 4.62], [6.14, 4.24, 9.2], [2.29, 1.85, 13.68], [4.18, 11.24, 3.56], [10.05, 11.6, 6.43], [4.7, 8.48, 5.87]], "Te": [[9.55, 8.42, 14.42], [6.42, 5.64, 0.42], [6.42, 6.5, 12.48], [9.54, 13.02, 0.66], [13.97, 12.34, 11.37], [11.61, 11.52, 14.31], [1.96, 9.96, 10.06], [4.98, 8.83, 12.49]]}}, "density": {"method": "The volume that VASP's r²SCAN+rVV10 gave after the learned potential's quench.", "known_error": "It was about 4% under the measured density in 32 chalcogenide glasses and films.", "g_per_cm3": 3.67}, "thermal_conductivity": {"method": "Calculated by the harmonic theory of Allen and Feldman, in r²SCAN+rVV10 without spin, by our plane-wave PAW DFT code. That relaxed the cell's atoms again at its volume, to 0.003 eV/Å, and found its force constants by perturbation theory, at 300 eV and Γ. They were interpolated to 4×4×4 wavevectors, with the long-ranged forces of the Born charges. A mode's diffusivity sums its couplings to the others by the heat flux, and we gave that sum's delta function a Gaussian's standard deviation of 0.45 meV, which is four spacings of the lower half of the modes. The modes have Bose–Einstein statistics, and the structure is frozen at every temperature. Anharmonicity, the long free paths of sound waves, any electrons' heat and a film's interfaces are left out.", "known_error": "It usually reads low, and it failed its check on changes. For about 35 chalcogenide glasses and films at room temperature, it gave a median of about 0.75 of the measured value, and 0.6 to 1.15 for eight in ten. Most bulk selenides read about 0.7, as did Ge₂Sb₂Te₅, the best-measured film, while one laboratory's films and two Te-rich glasses mostly read high. It followed the changes among bulk Ge–Ga–Se glasses, but among like tellurides it did worse than assuming none. Other temperatures are unchecked, and many such glasses soften or crystallise below 600 K.", "at_300_k_w_per_m_k": 0.13, "along_x_y_and_z_at_300_k_w_per_m_k": [0.115, 0.165, 0.112], "by_temperature_w_per_m_k": {"100 K": 0.112, "150 K": 0.12, "200 K": 0.125, "250 K": 0.128, "300 K": 0.13, "400 K": 0.132, "500 K": 0.134, "600 K": 0.134}}, "dielectric_response": {"method": "Perturbation theory in r²SCAN+rVV10 by our DFT code, on one shifted k-point, with the ions' part from the harmonic modes at Γ. One soft mode can dominate that part in a cell.", "known_error": "These weren't checked against measurements, and defect levels in a quenched cell's gap can inflate them. In 99 chalcogenide cells the electronic constant was a median 6% above that of a method in VASP, and the static one 9%.", "electronic_dielectric_constant": 5.31, "static_dielectric_constant": 6.86, "mean_born_charges_e": {"As": 1.32, "Se": -1.13, "Si": 2.25, "Te": -0.07}}, "run_times": ["r²SCAN+rVV10 relaxation, perturbation theory with a field and Allen–Feldman sums in our DFT code (98 atoms): 1,312 s on 16 vCPUs (AMD EPYC)."]}